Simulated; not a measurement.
{"formula": "RbNbO(SO4)2", "space_group": "Pnma", "property": "refractive index and optical absorption", "method": {"name": "r²SCAN by independent particles, moved to HSE06's gap, without excitons, local fields, phonons or spin–orbit coupling", "program": "dft", "known_error": "In our tests on 54 crystals with direct gaps over 1.2 eV, it missed the refractive index measured below the gap by 3% on average, while Abbe numbers were about a quarter too high, and absorption near the edge was often only half the measured."}, "notes": ["The onsets share the error of HSE06's gap. In our tests on 35 oxides of early transition metals to which it gave over 4 eV, HSE06's gap was always wider than the measured one, mostly an edge of absorption, by 1.0 eV on average.", "The remaining notes are on the crystal's structure and ground state.", "In a wide-gap oxide of Ti, V, Nb, Ta, Mo or W, the gap in r²SCAN is typically 0 to 15% below the measured edge of absorption, by our tests."], "structure": {"cell": {"a": 17.075, "b": 5.207, "c": 8.861}, "sites": [["Rb", "4c", 0.0632, 0.25, 0.1612], ["Nb", "4c", 0.3095, 0.25, 0.0735], ["S", "4c", 0.0666, 0.25, 0.626], ["S", "4c", 0.3072, 0.25, 0.4734], ["O", "4c", 0.0074, 0.25, 0.7417], ["O", "4c", 0.0417, 0.25, 0.4716], ["O", "4c", 0.2684, 0.25, 0.3266], ["O", "4c", 0.338, 0.25, 0.8907], ["O", "4c", 0.3915, 0.25, 0.4709], ["O", "8d", 0.1209, 0.0227, 0.6563], ["O", "8d", 0.2205, 0.5189, 0.0616]], "relaxed_in": "r²SCAN", "starting_structure": "a calculated one from the Materials Project"}, "values": {"refractive_index_at_long_wavelengths": 1.68, "electronic_permittivity": 2.82, "refractive_index_at_589_nm": 1.7, "refractive_index_at_589_nm_by_polarisation": {"along a": 1.68, "along b": 1.7, "along c": 1.73}, "birefringence_at_long_wavelengths": 0.045, "birefringence_at_589_nm": 0.044, "abbe_number": 40, "onset_of_direct_absorption_at_1_per_μm_eV": 4.77, "onset_above_band_gap_eV": 0.14, "onset_of_direct_absorption_at_10_per_μm_eV": 5.18, "direct_absorption_at_589_nm_per_μm": 0, "efficiency_of_an_ideal_solar_cell_0.5_μm_thick_by_direct_absorption_percent": 0.0}, "ground_state": {"method": "r²SCAN", "program": "dft", "energy_above_hull_meV_per_atom": 0, "magnetic_order": "none"}, "notes_on_the_results": {"notes": ["Every transition is moved up by 1.21 eV, which makes the least direct gap 4.64 eV, as in HSE06. That is also its band gap, to within 0.02 eV.", "The transition across r²SCAN's least direct gap, at Γ, is weak: its Kane energy 2|p|²/m is 0.03 eV, as a mean over polarisations (0.08 along a, 0.00 along b and 0.00 along c). Several states lie at each end, and the Kane energy is summed over those at one end. The first transition at that point whose mean Kane energy is 1 eV or more lies 0.54 eV higher.", "Some polarisation reaches 1 per μm at 4.64 eV, and at 5.11 eV all of them do, a spread of 0.47 eV. By axis, it is first reached at 4.64 eV along a, 4.74 eV along b and 5.11 eV along c. In between, the strongest absorption falls back to 0.94 per μm, at 4.73 eV.", "Up to 12 eV, the mean ε₂, smoothed by 0.1 eV, has peaks of 1.1 at 5.6 eV, 1.1 at 6.7 eV, 3.0 at 8.0 eV and 3.6 at 11.2 eV."]}, "run_times": {"this_property": ["HSE06 single point with band energies (52 atoms, 8 k-points, bands at 5 k-points): 35 s on 32 vCPUs (AMD EPYC).", "r²SCAN single point with independent-particle optics (52 atoms, 24 k-points, 360 bands, k·p interpolation between the k-points): 78 s on 16 vCPUs (AMD EPYC).", "r²SCAN single point with independent-particle optics (52 atoms, 24 k-points, 1 k-point for the optics, 103 empty bands): 36 s on 16 vCPUs (AMD EPYC).", "Together these used 49 vCPU-minutes."]}}